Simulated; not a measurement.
{"formula": "MgTe", "space_group": "P6_3mc", "property": "vacancy", "of": {"defect": "Te vacancy", "charge": 0}, "method": {"name": "r²SCAN+rVV10 supercell, relaxed in a fixed cell", "program": "dft", "known_error": "In 25 pure metals the vacancy's energy was 0.3 eV from the measured one on average and up to 1.1 eV off, and five vacancies other than O's in compounds with a gap were 0.2 to 1.1 eV too low; no alloy or metallic compound was checked, and of magnetic compounds only two oxides, whose O vacancies were 0.3 and 0.9 eV too high."}, "notes": ["It is in a supercell of 72 atoms that repeats every 13.7 Å.", "In the compound the chemical potential of Te is at most its element's, and wherever it is lower, the vacancy costs less by as much.", "Only the neutral defect was calculated, though in a crystal with a gap a charged one may cost less.", "The values leave out spin–orbit coupling.", "The remaining notes are on the crystal's structure and ground state.", "The gap in r²SCAN+rVV10 is typically 20 to 30% too narrow, by our tests.", "With spin–orbit coupling a gap in r²SCAN+rVV10 is usually too narrow, so it needn't be nearer the real one than the gap without."], "values": {"formation_energy_with_its_atom_put_in_its_element_eV": 3.99, "the_same_with_no_atom_moved_eV": 4.51, "element_as": "trigonal Te (space group P3_121)", "change_of_net_moment_muB": 0.0}, "structure": {"cell": {"a": 4.559, "c": 7.426}, "sites": [["Mg", "2b", "1/3", "2/3", 0], ["Te", "2b", "1/3", "2/3", 0.3762]], "relaxed_in": "r²SCAN+rVV10", "starting_structure": "a measured one from the Crystallography Open Database"}, "ground_state": {"method": "r²SCAN+rVV10", "program": "dft", "energy_above_hull_meV_per_atom": 0, "magnetic_order": "none"}, "notes_on_the_results": {"notes": ["Relaxing moves the nearest atoms: 4 Mg by 0.36 to 0.51 Å inwards.", "The crystal's gap in r²SCAN+rVV10 is 3.16 eV, and the vacancy leaves 2.0 electrons in it, about 0.5 eV above the valence band, and 2.0 empty states in it, about 2.8 eV above the valence band.", "A learned potential (PET-OMat) gave DFT its first guess, and found no other low minimum by pushing the atoms around this vacancy. From the undistorted crystal, DFT reached the same energy."]}, "run_times": {"this_property": ["The learned potential PET-OMat, relaxations of a supercell with a vacancy (71 atoms, 1 defect position): 21 s on 16 vCPUs (AMD EPYC).", "r²SCAN+rVV10 relaxation in a fixed cell, 3 runs (2×2×2 k-mesh): from 2.9 min (71 atoms, 3 steps) to 9.6 min (71 atoms, 6 steps) on 16 vCPUs, summing to 18 min.", "r²SCAN+rVV10 single point, 6 runs (71 atoms, 2×2×2 k-mesh): from 57 s to 10 min (spin-polarised) on 16 vCPUs, summing to 24 min.", "r²SCAN+rVV10 single point (4 atoms, 144 k-points): 9 s on 4 vCPUs (Intel Xeon).", "Together these used 11 vCPU-hours.", "Its runs, timed or not, include those on the perfect crystal, but not any shared ones behind its element's energy."]}}